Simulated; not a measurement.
{"film": "amorphous In–Sn oxide (In:Sn = 9:1)", "defect": "a proton", "series": "Protons in whole cells of amorphous oxides, from film to film", "method": "Plane-wave PAW DFT in our DFT code, at the one k-point (¼, ¼, ¼) and at the film's own fixed lattice. r²SCAN found the structures, with the middle of a smooth cutoff at 330 eV in the searches and then at 540 eV. HSE06, DD-PBE0 and HISS are single points at those structures, at 510 eV. DD-PBE0 has 1/ε∞ = 0.242 of exact exchange, by the film's calculated ε∞, and HISS is a double range-separated hybrid. An even number of electrons was relaxed without spin, and then tested for a lower magnetic state in r²SCAN, but not in the hybrids. \"HSE06, relaxed\" has each structure converged again in HSE06. The search alone was at the k-point (½, ½, ½). A site is named by the metals about its O in the perfect film. The proton was relaxed from three starts on every O, and from more on the lower ones, with no anneal of the film. The hydride was relaxed in holes throughout the cell, and again about the lowest. A minimum or a hop wasn't kept if its atoms that move over 0.5 Å are 20 or more, and form a chain across the cell, and so join their own images. A glass can relax for good when it's disturbed. So at low or limiting minima the defect was undone and the film relaxed, and any gain of over 0.05 eV was added back there, and at each minimum that is nearer to that film than to the first. That test can miss a gain, so a low site may still owe some of its depth to one. It can also find a gain that a form hadn't taken, which puts that form too high. H⁻ was also searched at a few single sites of the same cell, at (¼, ¼, ¼) and with its hops. The lowest of those forms count too where, after tests for a chain and for a gain, they lie clearly under the others in r²SCAN or in a hybrid's single point. At −1, H was also searched throughout the cell as a hydroxyl beside two electrons that metals trap, mostly by drawing two metals together as the O between them made way, or by making room for a lone pair on any Sn, Sb or Ge. That search was at (¼, ¼, ¼), and passed over any form whose undoing left the glass itself lower. Each such form has its own correction for images. It had no hops, so how fast it arises is unknown. Hops between those minima were then tried in rounds, the likeliest to carry the flow first, by nudged elastic bands or from guessed saddles, and each saddle was converged and relaxed down both sides. It gets the lesser of their gains, and lies no lower than either. A converged elastic band also joins its own ends, at its top, and a low one that failed to was run longer, with twice the images. A band can step over a narrow saddle or a gain, or pass through a minimum or a hop that spans the cell, and so may join its ends too low. The search paired only minima whose O lie within 3.5 Å in the perfect film, and tried at most two hops between two O. But the film can shift two O together, so a last stage also allowed pairs whose O lie further apart, and any hop that was guessed to be low. It tried those that were likely to lower the way across, in up to six rounds. The long-range barrier is the top of the lowest way that was found from a site to its own periodic image, over the cell's lowest site, without the zero-point energy. The diffusivity D is that of one defect in equilibrium on the whole periodic network, as the mean of three axes. The search aims at the lowest way in any direction, so D is often that of one channel, which repeats from cell to cell. Rates are from harmonic transition-state theory with quantum modes and no thermal expansion, times Skodje and Truhlar's tunnelling factor for a parabolic barrier. A prefactor is one saddle's rate divided by exp(−barrier/kT), so it includes the zero-point energy, which the barrier leaves out. Every method's rate has r²SCAN's prefactor, in which any other mode within 15 cm⁻¹ of zero counts as 15. The modes are the whole cell's, at the search's settings. A site's share of the time includes its vibrations' free energy, and a rate from the lowest site counts only for that site's share. Only the sites and saddles that matter most were converged at 540 eV, and have their own hybrids and modes. The rest keep the search's energies, moved as those moved on average, though a hybrid can reorder them by a few tenths of an eV. A step's free energy is never taken as lower than that of either end. Where unconverged minima more than halved D in that way, the weightiest were converged too. A missed hop would make D too low, and a missed deeper site too high. A real film also has rarer and deeper sites than one cell, and other defects that trap, so fewer defects should move more slowly there. A formation energy has the Fermi level at the same method's conduction edge, with the atoms at rest, counts O from ½O₂ and H from ½H₂, and has Kumagai and Oba's correction for a charge's images, as the mean over the cell's converged structures at that charge. The level is the Fermi level at which the lowest forms that were found at the two charges tie, wherever they lie in the cell. It's counted from that edge, so one in the gap is negative. D at the edge is for the Fermi level at the conduction edge, if the proton freely becomes the cell's lowest hydride or, where that was searched, its lowest hydroxyl beside two trapped electrons, which are assumed not to move. It counts H's own three modes in each. A hydride can in fact hop, which may raise it by several decades where the (+1/−1) level is in the gap, while a lower form at −1 would lower it. A metal counts as bonded to O and to H within 2.65 and 2.45 Å for In and 2.6 and 2.35 Å for Sn. A bond to O is broken or made if it passes that by 0.15 Å on both sides.", "film's_making": "The film is modelled by 6 cubic and periodic cells of 153 atoms, with no surface and no hydrogen of their own. They're fully oxidised (In at +3, Sn at +4), so no cation dopes them, and they have no carriers. A learned potential cooled each from a melt, at 30 K/ps from 1,900 to 700 K, at no pressure. Its cations began mixed at random, and cells so small can't show whether they would separate. 6 more of this film's cells were dropped for beginning to crystallise. r²SCAN relaxed the cells to zero pressure, though a cube keeps a shear stress, mostly of 1 to 2 GPa, and aged them: it put a vacancy (neutral, and +2) or a proton at each O, or a hydride beside each metal atom, relaxed, undid that and relaxed again, and kept forms that were over 0.04 eV lower with no O–O or metal–metal bond. A wider search can still find lower ones. A sputtered or ALD film isn't made so, and its structure may differ.", "known_errors": "The following tests are of the same methods in amorphous In–Ga–Zn oxides, and not in this film. In six cells of different compositions, r²SCAN's search went on with more starts at every O and about 70% more hops, but within its limits on which minima it pairs. That moved the barrier by at most 0.04 eV (3%), and D at 300 °C by at most 0.4 of a decade. An anneal by a learned potential, of 32 ps at up to 900 K, then led to a deeper site in two, by 0.12 and 0.18 eV (9 and 15% of the barrier, and about a decade in D), or in all six, by up to 0.5, if changes that span the cell count. In 14 cells the lowest site and the two weightiest saddles were converged again in a cell eight times as large, in r²SCAN at the lower cutoff and with no new search. The heights of 27 saddles moved by 0.12 eV (root mean square; 9% of the mean barrier), and by up to 0.3, while 1 didn't converge. None of those cells was of lowered density. Some of a site's depth in a hybrid may be a gain of the film's that r²SCAN lacks. The remaining tests were of single hops in such films. At the full cutoff and with opposite finite differences, 12 hops' r²SCAN prefactors moved by 0.08 of a decade (root mean square; 20%), but the harmonic approximation itself wasn't tested. At the same structures, 31 r²SCAN barriers differed in VASP by 0.05 eV (root mean square; 6%). Against the RPA at the same structures, 36 barriers of defects with H were on average 12% lower in r²SCAN, and 7 to 8% in HSE06 and DD-PBE0, while HISS's scattered by 12%. For 24 of bare vacancies, the root mean square difference was 5% in HSE06 and DD-PBE0, 10% in r²SCAN and 14% in HISS.", "lab_check": "Nothing that this method gives for defects in this film has been checked against measurements. Against six measured amorphous oxides with Sn or Mg, HSE06's gaps were on average 31% too narrow, and HISS's and DD-PBE0's 12 and 15% off (root mean squares). What follows is of the same method in oxides of In, Ga and Zn alone. For H⁺ in crystalline In₂O₃, HSE06's diffusivity at 450 °C was 6 times the measured one, within our bar of 30 times, but its activation energy was 44% (0.21 eV) too high, which misses our bar of 25%. In amorphous InGaZnO₄, HSE06's diffusivity (a geometric mean of eight cells) was off from four measured ones by a factor of 12 (from the logarithms' root mean square), within the bar of 30, being about 12 times too low at 100 °C and 19 times too high at 400. Its activation energy was 54% (0.44 eV) over the slope through those four, which misses the bar of 25%, and the other methods' were 46 to 68% over. The search was widened after the first comparison, in which HSE06 had a factor of 14 and 61%. The four are from one study, by way of a later paper's figure, of films rich in H whose ratio we took to be 1:1:1, and don't lie on one line: deuterium's slope up to 200 °C is 0.89 eV, and H's from 300 °C is 1.29. In crystalline ZnO, where we set no bar as measured slopes disagree, HSE06's diffusivity at 300 °C was about 85 times two measured ones, which traps may lower. Models of films' anneals and transistors' drift that were built on like calculations have missed their tests against measurements.", "cell": {"name": "cell 4", "atoms": "In54 Sn6 O93", "side_Å": 12.61, "film's_density_g/cm³": 6.94, "defects_per_cm³": "5e+20"}, "search": "420 relaxations and 458 tried hops (8 of them in the last stage) gave 333 minima and 357 saddles that were kept. Of those, 7 sites and 19 tops were converged at 540 eV and kept, which in r²SCAN at 300 °C have 99% of the defect's time and 56% of the resistance. The main ones are given.", "lowest_sites": [{"site": "O 93 (In3)", "hydrogen": [{"nearest_O_Å": 0.971, "next_O_Å": 2.25, "between_those_O_Å": 2.76, "nearest_O's_metals": "In at 2.17 Å (7 O), In at 2.31 Å (6 O), In at 2.43 Å (7 O)", "Bader_charge_e": 0.57}], "film's_change": {"furthest_move": "O by 1.05 Å", "move_over_0.5_Å": "3 O", "bonds_broken": "2 In–O", "bonds_made": "3 In–O and 1 Sn–O"}, "over_the_lowest_eV": {"r²SCAN": 0.0, "HSE06": 0.12, "DD-PBE0": 0.11, "HISS": 0.36, "HSE06, relaxed": 0.18}, "share_of_the_defect's_time_in_r²SCAN": {"100 °C": "99%", "400 °C": "97%"}}, {"site": "O 93 (In3)", "hydrogen": [{"nearest_O_Å": 0.973, "next_O_Å": 2.15, "between_those_O_Å": 3.05, "nearest_O's_metals": "In at 2.19 Å (6 O), In at 2.29 Å (6 O), In at 2.30 Å (6 O)", "Bader_charge_e": 0.56}], "film's_change": {"furthest_move": "O by 0.24 Å"}, "over_the_lowest_eV": {"r²SCAN": 0.05, "HSE06": 0.05, "DD-PBE0": 0.04, "HISS": 0.12, "HSE06, relaxed": 0.06}, "share_of_the_defect's_time_in_r²SCAN": {"100 °C": "0%", "400 °C": "0%"}}, {"site": "O 102 (In4)", "hydrogen": [{"nearest_O_Å": 0.973, "next_O_Å": 2.27, "between_those_O_Å": 3.23, "nearest_O's_metals": "In at 2.16 Å (5 O), In at 2.24 Å (5 O)", "Bader_charge_e": 0.59}], "film's_change": {"furthest_move": "In by 0.44 Å", "bonds_broken": "1 In–O", "bonds_made": "1 In–O"}, "over_the_lowest_eV": {"r²SCAN": 0.08, "HSE06": 0.0, "DD-PBE0": 0.0, "HISS": 0.0, "HSE06, relaxed": 0.0}, "share_of_the_defect's_time_in_r²SCAN": {"100 °C": "0%", "400 °C": "0%"}}], "lowest_way_across_in_r²SCAN": {"steps": 36, "sites": "O 147 (In4), O 76 (In2Sn), O 107 (In3), O 142 (In3), O 69 (In3), O 93 (In3), O 108 (In4), O 105 (In3), O 114 (In4), O 70 (In4), O 149 (In4), O 71 (In3Sn), O 140 (In4), O 74 (In3Sn), O 67 (In3Sn), O 141 (In3Sn), O 147 (In4)"}, "limiting_steps": [{"step": "the proton turns on its O", "top": "a saddle", "sites": ["In4"], "H_moves_Å": 1.58, "film's_change": {"furthest_move": "In by 0.86 Å", "move_over_0.5_Å": "1 In", "bonds_broken": "1 In–O", "bonds_made": "2 In–O"}, "hydrogen": [{"nearest_O_Å": 0.972, "next_O_Å": 2.03, "between_those_O_Å": 2.74, "nearest_O's_metals": "In at 2.13 Å (5 O), In at 2.20 Å (6 O), In at 2.45 Å (6 O)", "Bader_charge_e": 0.56}], "atoms_within_3.5_Å_of_the_moving_H_xyz": "H 0.00 0.00 0.00; O -0.71 -0.42 -0.51; O 0.44 -0.25 1.97; O 1.59 -1.54 -0.18; In -0.29 -2.06 0.91; In -1.66 1.46 -0.80; In 2.18 0.40 0.99; O 1.52 2.16 0.02; O -1.09 2.26 1.13; In 0.38 -0.74 -2.69; O -0.64 1.19 -2.61; O 2.04 0.47 -2.39; In 0.05 1.57 2.94", "imaginary_wavenumber_cm⁻¹": 164, "over_the_lowest_site_eV": {"r²SCAN": 1.08, "HSE06": 1.04, "DD-PBE0": 1.04, "HISS": 1.12, "HSE06, relaxed": 1.09}, "prefactor_from_r²SCAN's_lowest_site_THz": {"100 °C": 0.079, "200 °C": 0.096, "300 °C": 0.11, "400 °C": 0.11}, "share_of_the_network's_resistance_in_r²SCAN": {"100 °C": "16%", "400 °C": "4%"}}, {"step": "the proton turns on its O", "top": "a saddle", "sites": ["In3Sn"], "H_moves_Å": 0.99, "film's_change": {"furthest_move": "O by 0.52 Å", "move_over_0.5_Å": "1 O"}, "hydrogen": [{"nearest_O_Å": 0.981, "next_O_Å": 1.82, "between_those_O_Å": 2.65, "nearest_O's_metals": "Sn at 2.04 Å (5 O), In at 2.33 Å (6 O), In at 2.40 Å (6 O)", "Bader_charge_e": 0.6}], "atoms_within_3.5_Å_of_the_moving_H_xyz": "H 0.00 0.00 0.00; O 0.68 -0.34 0.62; O -1.78 0.38 -0.03; In -1.41 -0.83 1.68; O 0.96 1.52 -1.59; In -0.71 0.43 -2.29; In 1.15 1.63 1.78; Sn 1.42 -2.23 0.49; O -0.56 0.88 2.74; In 2.53 0.18 -1.66; O 0.99 -0.98 -2.73; O -0.16 -2.75 1.75; O 2.93 1.32 0.74; O -2.42 -2.26 0.25; O 0.50 -3.18 -0.96; O 3.08 -1.42 -0.41; O -1.61 2.35 -1.89; In -2.44 2.40 0.05; O -2.20 -1.02 -2.43; O 0.53 3.34 0.76", "imaginary_wavenumber_cm⁻¹": 113, "over_the_lowest_site_eV": {"r²SCAN": 1.07, "HSE06": 1.07, "DD-PBE0": 1.06, "HISS": 1.19, "HSE06, relaxed": 1.09}, "prefactor_from_r²SCAN's_lowest_site_THz": {"100 °C": 0.13, "200 °C": 0.14, "300 °C": 0.14, "400 °C": 0.14}, "share_of_the_network's_resistance_in_r²SCAN": {"100 °C": "10%", "400 °C": "3%"}}, {"step": "the proton moves to another O", "top": "a saddle", "sites": ["In2Sn", "In4"], "H_moves_Å": 1.44, "film's_change": {"furthest_move": "O by 0.57 Å", "move_over_0.5_Å": "2 O", "bonds_broken": "1 In–O", "bonds_made": "1 In–O"}, "hydrogen": [{"nearest_O_Å": 1.14, "next_O_Å": 1.32, "between_those_O_Å": 2.42, "nearest_O's_metals": "Sn at 2.07 Å (5 O), In at 2.24 Å (6 O), In at 2.35 Å (6 O)", "Bader_charge_e": 0.6}], "atoms_within_3.5_Å_of_the_moving_H_xyz": "H 0.00 0.00 0.00; O -0.66 -0.21 0.91; O 1.08 0.30 -0.69; In 1.61 -0.29 1.49; In -0.02 0.68 -2.42; O 0.71 1.95 1.49; Sn -1.28 1.68 1.46; O -1.31 -1.13 -2.11; O -1.37 1.98 -1.46; O 1.54 -2.34 -0.39; In -0.53 -2.66 -0.88; In 1.97 2.30 -0.26; O -0.76 -2.96 1.11; In -1.85 -1.57 2.23; O 3.17 0.90 0.82", "over_the_lowest_site_eV": {"r²SCAN": 1.23, "HSE06": 1.13, "DD-PBE0": 1.14, "HISS": 1.17, "HSE06, relaxed": 1.14}, "share_of_the_network's_resistance_in_r²SCAN": {"100 °C": "9%", "400 °C": "6%"}, "sets_the_barrier_in": ["HSE06", "DD-PBE0", "HISS", "HSE06, relaxed"]}, {"step": "the proton moves to another O", "top": "a saddle", "sites": ["In3Sn", "In4"], "H_moves_Å": 1.38, "film's_change": {"furthest_move": "In by 0.34 Å", "bonds_broken": "1 In–O"}, "hydrogen": [{"nearest_O_Å": 1.214, "next_O_Å": 1.29, "between_those_O_Å": 2.48, "nearest_O's_metals": "In at 2.10 Å (6 O), In at 2.40 Å (7 O), In at 2.47 Å (7 O), In at 2.48 Å (6 O)", "Bader_charge_e": 0.59}], "atoms_within_3.5_Å_of_the_moving_H_xyz": "H 0.00 0.00 0.00; O -1.16 0.17 0.31; O 1.28 0.08 -0.12; In -0.17 1.69 1.36; O -0.55 -1.90 -1.02; O -0.08 1.05 -2.24; In -1.71 -0.28 -1.98; In 1.57 -2.13 -0.42; In -1.42 -2.21 0.94; O 0.97 -2.08 1.70; Sn 1.84 0.70 -2.11; O 1.54 2.76 0.96; O 0.93 0.79 3.08; In 3.00 1.32 1.02", "imaginary_wavenumber_cm⁻¹": 1176, "over_the_lowest_site_eV": {"r²SCAN": 1.19, "HSE06": 1.16, "DD-PBE0": 1.16, "HISS": 1.28, "HSE06, relaxed": 1.16}, "prefactor_from_r²SCAN's_lowest_site_THz": {"100 °C": 3.4, "200 °C": 1.3, "300 °C": 0.73, "400 °C": 0.5}, "share_of_the_network's_resistance_in_r²SCAN": {"100 °C": "8%", "400 °C": "6%"}, "sets_the_barrier_in": ["r²SCAN"]}], "long-range_barrier_eV": {"r²SCAN": 1.19, "HSE06": 1.13, "DD-PBE0": 1.14, "HISS": 1.17, "HSE06, relaxed": 1.14}, "its_range_across_methods": {"eV": 0.05, "percent_of_their_mean": 5}, "that_barrier_plus_the_lowest_site's_formation_energy_eV": {"r²SCAN": -0.36, "HSE06": -0.27, "DD-PBE0": 0.01, "HISS": 0.08, "HSE06, relaxed": -0.23}, "level_(+1/−1)_between_the_lowest_forms,_with_H⁻_alone_at_−1,_from_the_conduction_edge_eV": {"r²SCAN": 1.44, "HSE06": 1.33, "DD-PBE0": 1.06, "HISS": 0.96, "HSE06, relaxed": 1.29}, "that_level_with_the_lower_of_H⁻_and_a_hydroxyl_beside_two_trapped_electrons_eV": {"r²SCAN": 1.25, "HSE06": 1.14, "DD-PBE0": 0.86, "HISS": 0.89, "HSE06, relaxed": 1.12}, "methods_agree_on_that_one's_sign": true, "diffusivity": {"100 °C": {"log10_of_D_in_cm²/s": {"r²SCAN": -17.7, "HSE06": -15.5, "DD-PBE0": -15.7, "HISS": -16.4, "HSE06, relaxed": -15.6}, "range_in_decades": 2.2, "log10_of_D_at_the_edge": "the same", "proton's_over_deuteron's_in_r²SCAN": 2.6}, "200 °C": {"log10_of_D_in_cm²/s": {"r²SCAN": -14.5, "HSE06": -12.8, "DD-PBE0": -13.0, "HISS": -13.2, "HSE06, relaxed": -12.8}, "range_in_decades": 1.8, "log10_of_D_at_the_edge": "the same", "proton's_over_deuteron's_in_r²SCAN": 2.1}, "300 °C": {"log10_of_D_in_cm²/s": {"r²SCAN": -12.5, "HSE06": -11.0, "DD-PBE0": -11.2, "HISS": -11.1, "HSE06, relaxed": -11.0}, "range_in_decades": 1.5, "log10_of_D_at_the_edge": "the same", "proton's_over_deuteron's_in_r²SCAN": 1.8}, "400 °C": {"log10_of_D_in_cm²/s": {"r²SCAN": -11.0, "HSE06": -9.8, "DD-PBE0": -10.0, "HISS": -9.7, "HSE06, relaxed": -9.7}, "range_in_decades": 1.3, "log10_of_D_at_the_edge": "the same", "proton's_over_deuteron's_in_r²SCAN": 1.7}}, "Arrhenius_fit_of_D": {"activation_energy_eV": {"r²SCAN": 1.1, "HSE06": 0.94, "DD-PBE0": 0.96, "HISS": 1.12, "HSE06, relaxed": 0.97}, "log10_of_D0_in_cm²/s": {"r²SCAN": -2.7, "HSE06": -2.8, "DD-PBE0": -2.8, "HISS": -1.3, "HSE06, relaxed": -2.4}}, "notes": ["The defect was undone at 84 minima of charge +1, and the film gained under 0.05 eV at each.", "At 3 of these sites and saddles the modes failed, or didn't suit a minimum or a saddle, so the others' stand in.", "At 1 of the converged sites and tops the run in relaxed HSE06 failed or moved away, so the HSE06 single point stands in, plus the others' mean change on relaxing."], "run_times": ["rough r²SCAN relaxations of a search, in our DFT code, 90 runs (153 atoms): 31 to 524 s each on 4 vCPUs (AMD EPYC, Intel Xeon).", "rough r²SCAN searches for saddles, from guesses or nudged elastic bands, with their descents, in our DFT code, 458 runs (154 atoms): 63 to 5,183 s each on 4 vCPUs (AMD EPYC, Intel Xeon).", "r²SCAN relaxation and single point, in our DFT code, 8 runs (154 atoms): 172 to 391 s each on 8 vCPUs (AMD EPYC, Intel Xeon).", "single points in HSE06, DD-PBE0, HISS, with the search for lower states, in our DFT code, 26 runs (154 atoms): 35 to 82 s each on one H100.", "HSE06 relaxation and single point, in our DFT code, 8 runs (154 atoms): 22 to 38 s each on one H100.", "the whole cell's rough r²SCAN force constants, by finite differences, in our DFT code, 25 runs (154 atoms): 119 to 194 s each on one H100.", "r²SCAN saddle search and single point, in our DFT code, 18 runs (154 atoms): 146 to 1,019 s each on 8 vCPUs (AMD EPYC, Intel Xeon).", "HSE06 saddle search and single point, in our DFT code, 18 runs (154 atoms): 28 to 98 s each on one H100.", "the molecule H₂ in each method, in our DFT code (2 atoms): 97 s on 8 vCPUs (AMD EPYC)."]}